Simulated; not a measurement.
{"formula": "CoPd2Al3", "space_group": "P4/mmm", "property": "relaxed structure and formation energy", "method": {"name": "r²SCAN", "program": "dft", "known_error": "On magnetic metals in our tests, it missed measured formation enthalpies by 0.08 eV per atom and volumes by 2% on average. Its competing phases and elements may have used any of our builds. Put on one zero, their energies agreed within 0.13 meV per atom in nine of ten, but about one magnetic run in fifty ended in another state."}, "notes": ["A learned potential took the relaxation's first steps, and DFT finished it. No distortion of lower symmetry was looked for, except any that an order of spins or orbitals brings, so the crystal may be unstable against one.", "The hull is built from a list of measured and predicted phases of these elements, in the same method. Most of those were relaxed by a learned potential and then loosely by DFT, which in a few left the potential's cell as it was.", "In our tests the cohesive energies of 22 transition metals missed by 0.4 eV per atom on average, and a compound carries its elements' errors in proportion.", "The states at the Fermi level are averaged over about 0.1 eV.", "A label such as Al1 counts that element's sites, in the structure's order.", "The formation energy is relative to ferromagnetic fcc Co (lower in r²SCAN than its usual form), fcc Pd (ferromagnetic in r²SCAN, unlike the real metal; the moments lower that metal by about 10 meV per Pd atom) and fcc Al.", "Our list of phases has no other structure of this formula, so none was compared.", "r²SCAN puts the magnetic metals Cr, Fe and Co too low in energy beside many of their compounds, so one that has been made can seem unstable, most of all where that element is among its competing phases. In our tests, the formation energies of CoSb, Co₂P, Zr₂Co, HfCo₂, FeGe, FeSi and Cr₃Si lay about 0.1 to 0.2 eV per atom above measured ones, but those of Pt's alloys with Cr or Fe (CrPt₃, FePt, FePt₃ and Fe₃Pt) lay about as far below.", "r²SCAN can give a metal moments that are too large, or that the real one lacks, and can choose the wrong order."], "structure": {"cell": {"a": 2.988, "c": 8.959}, "sites": [["Co", "1a", 0, 0, 0], ["Pd", "2g", 0, 0, 0.3292], ["Al", "1d", 0.5, 0.5, 0.5], ["Al", "2h", 0.5, 0.5, 0.1497]], "relaxed_in": "r²SCAN", "before_relaxation": {"source": "a calculated one from the Alexandria database", "space_group": "P4/mmm", "cell": {"a": 2.944, "c": 9.407}, "sites": [["Co", "1a", 0, 0, 0], ["Pd", "2g", 0, 0, 0.3234], ["Al", "1d", 0.5, 0.5, 0.5], ["Al", "2h", 0.5, 0.5, 0.147]]}}, "values": {"formation_energy_eV_per_atom": -0.757, "energy_above_hull_meV_per_atom": 40, "cohesive_energy_eV_per_atom": 4.71, "band_gap_eV": 0.0, "states_at_fermi_level_per_eV_per_atom": 0.33, "unenhanced_sommerfeld_coefficient_mJ_per_K2_per_mol_of_atoms": 0.77, "density_g_per_cm3": 7.32, "volume_Å3_per_atom": 13.34, "magnetic_order": "antiferromagnetic", "kind_of_order_is_decided_in_this_method": true, "net_moment_μB_per_formula_unit": 0.0, "dimensions_of_bonding": 3, "is_polar": false, "nearest_neighbours_Å": {"Co–Al": 2.5, "Pd–Al": 2.61}, "neighbours": {"Co": "8 Al at 2.50 Å and 2 Pd at 2.95 Å", "Pd": "8 Al (4 at 2.61 and 4 at 2.66 Å), 1 Co at 2.95 Å and 5 Pd (4 at 2.99 and 1 at 3.06 Å)", "Al1": "8 Pd at 2.61 Å and 4 Al at 2.99 Å", "Al2": "4 Co at 2.50 Å, 4 Pd at 2.66 Å and 5 Al (1 at 2.68 and 4 at 2.99 Å)"}, "shortest_distances_of_other_pairs_Å": {"Co–Co": 2.99}, "lowest_mixture_of_other_formulas": [{"formula": "PdAl", "space_group": "P2_13", "share_of_atoms": 0.667, "formation_energy_eV_per_atom": -0.926, "structure_is_from": "the Materials Project"}, {"formula": "CoAl", "space_group": "Pm-3m", "share_of_atoms": 0.333, "formation_energy_eV_per_atom": -0.537, "structure_is_from": "the Materials Project"}], "energy_above_that_mixture_meV_per_atom": 40}, "run_times": {"relaxation_and_ground_state": ["The learned potential PET-OMat, first guess at the structure, which DFT may not use (6 atoms): 7 s on 4 vCPUs (Intel Xeon).", "r²SCAN single point, 12 runs: from 6 s (6 atoms, 392 k-points, light settings) to 24 s (12 atoms, 216 k-points, spin-polarised, light settings) on 4 vCPUs (AMD EPYC), summing to 2.6 min.", "r²SCAN single point, 4 runs (spin-polarised): from 7 s (12 atoms, 540 k-points) to 20 s (24 atoms, 128 k-points, light settings) on 16 vCPUs (AMD EPYC), summing to 53 s.", "r²SCAN relaxation, 3 runs (spin-polarised): from 10 s (6 atoms, 486 k-points, 6 steps) to 31 s (12 atoms, 576 k-points, 10 steps) on 16 vCPUs (AMD EPYC), summing to 56 s.", "r²SCAN single point with band energies (12 atoms, 576 k-points, bands at 155 k-points, spin-polarised): 19 s on 16 vCPUs (AMD EPYC).", "Together these used 45 vCPU-minutes."]}}